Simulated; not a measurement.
{"formula": "BaTaV2O8", "space_group": "P1", "property": "electronic permittivity and Born charges", "method": {"name": "HSE06 perturbation theory, with the ions held, on the structure from r²SCAN+U (U = 1 eV on V), in its magnetic order", "program": "dft", "known_error": "In our tests of HSE06 on 15 magnetic insulators, beside four in which it gave no value or didn't finish, the electronic permittivity was typically 6% from the measured one, and no crystal's mean error was much over 10%, except in two compounds of Eu, whose values were 20 and 51% too high."}, "notes": ["The indices and the reflectance, at normal incidence, hold well below the gap and above the vibrations, and the polarisability is by Clausius and Mossotti's relation. A single permittivity is a mean over directions, and the single index and the reflectance follow from the mean electronic permittivity. The principal indices are listed lowest first, and the birefringence is their spread.", "Tensors have x along a and y in the plane of a and b, and a Born tensor is that of the atom at its site's listed position, with a row for each direction of the field. An element's sites are numbered in the structure's order.", "The structure's stability wasn't tested in HSE06.", "The values leave out spin–orbit coupling.", "The remaining notes are on the crystal's structure and ground state.", "r²SCAN+U can choose the wrong magnetic order, or give one to a crystal that really has none.", "A U can give moments to a compound with one d electron that really has none, as it does the metal SrVO₃, and VO₂, whose ions really pair.", "With a U, an order of the d orbitals can distort a crystal far more than it really does."], "caution": "Some of these results are doubtful; see the notes after them.", "structure": {"cell": {"a": 5.544, "b": 5.61, "c": 7.212, "alpha": 89.59, "beta": 89.69, "gamma": 60.72}, "sites": [["Ba", "1a", 0, 0, 0], ["Ta", "1a", 0.9936, 0.9808, 0.4941], ["V", "1a", 0.3281, 0.3193, 0.2486], ["V", "1a", 0.6627, 0.6399, 0.7483], ["O", "1a", 0.1577, 0.1375, 0.3424], ["O", "1a", 0.1598, 0.6586, 0.3387], ["O", "1a", 0.3214, 0.8174, 0.6763], ["O", "1a", 0.3298, 0.278, 0.0215], ["O", "1a", 0.6605, 0.6214, 0.9756], ["O", "1a", 0.6774, 0.123, 0.3401], ["O", "1a", 0.8305, 0.303, 0.6701], ["O", "1a", 0.8384, 0.8119, 0.6832]], "relaxed_in": "r²SCAN+U (U = 1 eV on V)", "starting_structure": "a calculated one from the Alexandria database"}, "values": {"electronic_permittivity": 3.85, "refractive_index": 1.96, "principal_refractive_indices": [1.905, 1.972, 2.008], "birefringence": 0.102, "reflectance_below_the_gap": 0.106, "electronic_polarisability_Å3_per_formula_unit": 22.8, "electronic_permittivity_tensor": [[3.99, -0.07, -0.01], [-0.07, 3.93, -0.03], [-0.01, -0.03, 3.64]], "born_charges_e": [{"site": "Ba", "mean": 2.71, "tensor": [[2.51, 0.01, 0], [0.01, 2.48, -0.02], [0.07, 0.05, 3.14]]}, {"site": "Ta", "mean": 8.01, "tensor": [[8.47, -0.1, 0.03], [-0.32, 8.39, 0.29], [0, 0.11, 7.18]]}, {"site": "V1", "mean": 4.34, "tensor": [[4.17, -0.62, 0.04], [-0.52, 4.76, 0.25], [0, 0.27, 4.07]]}, {"site": "V2", "mean": 4.39, "tensor": [[4.69, -0.05, -0.03], [0.01, 4.82, -0.07], [-0.05, -0.02, 3.65]]}, {"site": "O1", "mean": -2.6, "tensor": [[-3.74, -1.45, 1.61], [-1.24, -2.01, 0.94], [1.02, 0.63, -2.05]]}, {"site": "O2", "mean": -2.83, "tensor": [[-1.14, 0.22, 0.08], [0.18, -5.34, -2.28], [0.08, -1.34, -2.0]]}, {"site": "O3", "mean": -2.59, "tensor": [[-3.86, 1.8, -1.51], [1.8, -1.99, 0.85], [-1.19, 0.63, -1.93]]}, {"site": "O4", "mean": -1.93, "tensor": [[-1.55, 0.07, -0.05], [0.13, -1.08, -0.12], [-0.2, -0.34, -3.14]]}, {"site": "O5", "mean": -1.58, "tensor": [[-0.83, 0.04, 0.11], [0.04, -0.96, 0.2], [0.12, 0.19, -2.94]]}, {"site": "O6", "mean": -2.7, "tensor": [[-3.96, 1.81, -1.75], [1.63, -2.12, 0.97], [-0.98, 0.66, -2.02]]}, {"site": "O7", "mean": -2.64, "tensor": [[-0.89, 0.06, 0.01], [0.04, -4.98, -1.87], [-0.02, -1.49, -2.06]]}, {"site": "O8", "mean": -2.58, "tensor": [[-3.87, -1.78, 1.46], [-1.75, -1.97, 0.85], [1.14, 0.65, -1.91]]}]}, "ground_state": {"method": "r²SCAN+U", "program": "dft", "energy_above_hull_meV_per_atom": 70, "magnetic_order": "antiferromagnetic", "kind_of_order_is_decided_in_this_method": false}, "notes_on_the_results": {"notes": ["Where the gap without exact exchange is narrow or closed, as it is here, HSE06's electronic permittivity can be far off.", "The remaining notes are on the crystal's structure and ground state.", "The crystal's relaxation began in space group P-3m1 with 12 atoms in the primitive cell, and didn't keep that symmetry.", "Against the structure on which the magnetic orders were first compared, the lowest one's relaxation strains the crystal by up to 1.3% and shifts atoms by up to 0.20 Å."]}, "run_times": {"this_property": ["HSE06 single point (24 atoms, 24 k-points, spin-polarised): 22 min on 16 vCPUs (Intel Xeon).", "HSE06 DFPT permittivity and Born charges with their ground state (24 atoms, 24 k-points, further k-points of its own for the field's response, spin-polarised): 14 min on 32 vCPUs (Intel Xeon).", "Together these used 13 vCPU-hours."]}}